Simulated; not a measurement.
{"formula": "CeSn3", "space_group": "Pm-3m", "property": "relaxed structure and ground state", "method": {"name": "PBE0", "program": "dft", "in_general": "The crystal is relaxed with density functional theory in a plane-wave PAW code, using PBE0, a hybrid functional with a quarter of exact exchange, with spin. DFT starts from a learned potential's guess (PET-MAD or PET-OMat) where that lies near the starting structure, and from the starting structure too where the guess goes far. A few collinear magnetic orders are tried wherever a moment survives, and the relaxation keeps the starting symmetry unless such an order lowers it. All this is at 0 K, for perfectly ordered crystals, without zero-point energy, spin–orbit coupling, a Hubbard U or long-range dispersion forces. Here r²SCAN relaxes each crystal first and searches its magnetic orders. PBE0 then relaxes it again on a coarser k-mesh, and its energy is corrected to the usual mesh by the change that r²SCAN shows between the two. In HSE06, where we tested it, that leaves an error of about 2 meV per atom in an insulator, and up to 20 in a metal. Where both functionals give a crystal no moments and a gap of over 0.15 eV, and r²SCAN shows that the coarser mesh displaces its structure, that is corrected in the same way.", "caveats": ["Elemental Ce has several states of the f electrons in PBE0, and we haven't checked that the lowest is found. So a formation energy is less sure than usual."]}, "notes": ["Ce's 4f electrons are in the valence. Functionals often place such levels poorly, and we haven't tested PBE0 on them.", "PBE0 began from r²SCAN's result, and ran on a coarser k-mesh. Its energy is corrected to the usual mesh by the change that r²SCAN shows between the two, which in a metal leaves it uncertain by 5 to 20 meV per atom.", "Elemental Ce has several states of the f electrons in PBE0, and we haven't checked that the lowest is found. So a formation energy is less sure than usual."], "structure": {"cell": {"a": 4.743}, "sites": [["Ce", "1a", 0, 0, 0], ["Sn", "3c", 0, 0.5, 0.5]], "relaxed_in": "PBE0", "starting_structure": "a measured one from the Crystallography Open Database", "before_relaxation": {"space_group": "Pm-3m", "cell": {"a": 4.711}, "sites": [["Ce", "1a", 0, 0, 0], ["Sn", "3c", 0, 0.5, 0.5]]}}, "values": {"volume_Å3_per_atom": 26.68, "density_g_per_cm3": 7.72, "formation_energy_eV_per_atom": -0.577, "band_gap_eV": 0.0, "magnetic_order": "ferrimagnetic", "net_spin_moment_μB_per_formula_unit": 0.03, "largest_atomic_spin_moment_μB": 1.01}, "measured": ["Measured at an unlisted temperature: a = 4.711 Å (Wyckoff, The Structure of Crystals, supplement to the second edition, 1935; COD 5910151). Cells that old were often given in kX units, and so may be 0.2% too short. The relaxed volume is 2.0% larger."], "notes_on_the_results": {"notes": ["Relaxed CeSn₃: space group Pm-3m, 4 atoms in the primitive cell, 26.68 Å³ per atom, 7.72 g/cm³", "Neighbours: Ce has 12 Sn at 3.35 Å [cuboctahedron]. Sn has 4 Ce at 3.35 Å and 8 Sn at 3.35 Å [cuboctahedron].", "Formation energy: −0.577 eV per atom, from double hcp Ce (space group P6_3/mmc, ferromagnetic in the lowest state that our search found in PBE0; PBE0 puts this form 16 meV per atom lower than fcc Ce) and grey Sn (space group Fd-3m).", "Magnetism: undecided, since PBE0 can't rank its best parallel and opposed orders. The results here are for the one that is ferrimagnetic, with a net moment of 0.03 μB per formula unit (μ₀M = 0.003 T). Spins are opposed in 2/3 of the Ce–Ce pairs at 4.74 Å and in 2/3 at 6.71 Å. The moments within atomic spheres, whose radii are about 0.4 of each atom's shortest bond and so grow with it, are Ce ±1.01 μB. r²SCAN searched the magnetic orders from five collinear starts, and its best with opposed spins was then relaxed in PBE0, as were parallel spins. In PBE0 it lies 38 meV per Ce below them, give or take 80 on these k-meshes, which is too little to rank them. The order that can't be ranked against this one has a net moment. In r²SCAN itself, the best order with opposed spins lies 0.8 meV per Ce above parallel spins.", "This order strains the crystal by up to 0.9%, which is averaged out in the structure above.", "r²SCAN had relaxed the crystal to 26.57 Å³ per atom.", "Band gap (PBE0): none, so it is a metal."]}, "run_times": {"this_calculation": ["r²SCAN single point, 13 runs: from 6 s (4 atoms, 500 k-points, light settings) to 7.1 min (8 atoms, 432 k-points, spin-polarised) on 4 vCPUs, summing to 22 min.", "r²SCAN single point, 2 runs (8 atoms, 1,024 k-points, spin-polarised): 40 s to 1.7 min each on 16 vCPUs (AMD EPYC).", "r²SCAN relaxation (4 atoms, 500 k-points, spin-polarised, 5 steps): 51 s on 4 vCPUs (AMD EPYC).", "r²SCAN relaxation, 3 runs (spin-polarised): from 37 s (4 atoms, 2,048 k-points, 4 steps) to 93 s (8 atoms, 1,024 k-points, 5 steps) on 16 vCPUs (AMD EPYC), summing to 2.8 min.", "PBE0 single point, 4 runs (8 atoms, 128 k-points, spin-polarised): 4.2 to 17 min each on 16 vCPUs, summing to 37 min.", "PBEsol+U single point, 4 runs (8 atoms, 3×3×3 k-mesh, spin-polarised): 22 to 27 s each on 4 vCPUs (Intel Xeon), summing to 98 s.", "PBEsol+U search for the lowest filling of the orbitals, 2 runs (8 atoms, 3×3×3 k-mesh, spin-polarised, light settings): 30 to 49 s each on 4 vCPUs (Intel Xeon).", "PBE0 relaxation, 2 runs (8 atoms, 128 k-points, spin-polarised, 4 steps): 9.5 to 31 min each on 16 vCPUs.", "Together these used 24 vCPU-hours."]}}